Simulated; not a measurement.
{"formula": "RbCrP2Se2S5", "space_group": "C2", "property": "relaxed structure and formation energy", "method": {"name": "r²SCAN+rVV10", "program": "dft"}, "notes": ["The hull is built from a list of measured and predicted phases of these elements, in the same method. Most of those were relaxed by a learned potential and then loosely by DFT, which in a few left the potential's cell as it was.", "In our tests the cohesive energies of 22 transition metals missed by 0.4 eV per atom on average, and a compound carries its elements' errors in proportion.", "A label such as S1 counts that element's sites, in the structure's order.", "The formation energy is relative to bcc Rb, antiferromagnetic bcc Cr, black P (measured enthalpies usually start from red P or else from white P, which lies higher), trigonal Se and orthorhombic S₈.", "Our list of phases has no other structure of this formula, so none was compared.", "Its gap is called direct or indirect in the zone of the magnetic cell, which is twice as large as the crystal's primitive cell and folds its bands.", "Without a U, the gap in r²SCAN+rVV10 of a compound with moments on an open d shell can be several times too narrow.", "r²SCAN+rVV10 can choose the wrong magnetic order, or give one to a crystal that really has none."], "values": {"formation_energy_eV_per_atom": -0.668, "energy_above_hull_meV_per_atom": 5, "cohesive_energy_eV_per_atom": 3.62, "band_gap_eV": 1.95, "gap_is_direct": true, "least_direct_gap_eV": 1.95, "density_g_per_cm3": 3.13, "volume_Å3_per_atom": 24.98, "magnetic_order": "antiferromagnetic", "kind_of_order_is_decided_in_this_method": true, "net_moment_μB_per_formula_unit": 0.0, "dimensions_of_bonding": 3, "is_polar": true, "nearest_neighbours_Å": {"P–S": 2.01, "P–Se": 2.18, "Cr–S": 2.42, "Rb–S": 3.46}, "neighbours": {"Rb": "6 S (2 at 3.46, 2 at 3.51 and 2 at 3.55 Å) and 4 Se (2 at 3.64 and 2 at 3.95 Å)", "Cr": "4 S (2 at 2.42 and 2 at 2.44 Å) and 2 Se at 2.53 Å [CrS₄Se₂ octahedron, angles 84 to 103°]", "P": "3 S (1 at 2.01, 1 at 2.02 and 1 at 2.15 Å) and 1 Se at 2.18 Å", "Se": "1 P at 2.18 Å, 1 Cr at 2.53 Å (P–Se–Cr 83°) and 2 Rb at 3.64 and 3.95 Å", "S1": "2 P at 2.15 Å (109° apart) and 2 Rb at 3.55 Å", "S2 and S3": "1 P at 2.01 to 2.02 Å, 1 Cr at 2.42 to 2.44 Å (P–S–Cr 89 to 116°) and 1 Rb at 3.46 to 3.51 Å"}, "shortest_distances_of_other_pairs_Å": {"Rb–P": 4.21}, "lowest_mixture_of_other_formulas": [{"formula": "RbCrP2S7", "space_group": "C2", "share_of_atoms": 0.714, "formation_energy_eV_per_atom": -0.731, "structure_is_from": "OQMD"}, {"formula": "RbCrP2Se7", "space_group": "C2", "share_of_atoms": 0.286, "formation_energy_eV_per_atom": -0.526, "structure_is_from": "OQMD"}], "energy_above_that_mixture_meV_per_atom": 5}, "structure": {"cell": {"a": 8.713, "b": 9.748, "c": 6.515, "beta": 96.7}, "sites": [["Rb", "2a", 0, 0, 0], ["Cr", "2b", 0, 0.6148, 0.5], ["P", "4c", 0.1988, 0.2718, 0.5776], ["Se", "4c", 0.1614, 0.6403, 0.2032], ["S", "2b", 0, 0.1438, 0.5], ["S", "4c", 0.1436, 0.446, 0.7181], ["S", "4c", 0.1788, 0.7847, 0.6667]], "relaxed_in": "r²SCAN+rVV10", "before_relaxation": {"source": "a calculated one from the Open Quantum Materials Database", "space_group": "C2", "cell": {"a": 8.762, "b": 9.881, "c": 6.801, "beta": 97.48}, "sites": [["Rb", "2a", 0, 0, 0], ["Cr", "2b", 0, 0.5919, 0.5], ["P", "4c", 0.2009, 0.2515, 0.574], ["Se", "4c", 0.1559, 0.6196, 0.2141], ["S", "2b", 0, 0.1264, 0.5], ["S", "4c", 0.149, 0.4267, 0.7064], ["S", "4c", 0.1771, 0.7603, 0.6604]]}}, "notes_on_the_results": {"notes": ["DFT reaches this structure both by itself and after a learned potential has taken the relaxation's first steps. No distortion of lower symmetry was looked for, except any that an order of spins or orbitals brings, so the crystal may be unstable against one.", "Through its 2 Se and 4 S, Cr shares edges with 2 P, and corners with 2 P. Through its 1 Se and 3 S, P shares an edge with 1 Cr, and corners with 1 Cr and 1 P (P–S–P 109°). That count leaves out Rb."], "on_the_method": {"known_error": "On compounds with a large volume per atom in our tests, it missed measured formation enthalpies by 0.06 eV per atom and volumes by 1.7% on average. Its competing phases and elements may have used any of our builds. Put on one zero, their energies agreed within 0.13 meV per atom in nine of ten, but about one magnetic run in fifty ended in another state."}}, "run_times": {"relaxation_and_ground_state": ["The learned potential PET-OMat, first guess at the structure, which DFT may not use (11 atoms): 11 s on 4 vCPUs (AMD EPYC).", "r²SCAN+rVV10 single point, 10 runs: from 7 s (11 atoms, 24 k-points, light settings) to 15 s (11 atoms, 36 k-points, spin-polarised) on 4 vCPUs (AMD EPYC), summing to 1.8 min.", "r²SCAN+rVV10 single point, 5 runs (spin-polarised): from 7 s (22 atoms, 12 k-points, light settings) to 18 s (22 atoms, 72 k-points) on 16 vCPUs (AMD EPYC), summing to 62 s.", "r²SCAN+rVV10 relaxation, 2 runs (11 atoms, spin-polarised): 10 s (24 k-points, 6 steps) and 17 s (36 k-points, 8 steps) on 16 vCPUs (AMD EPYC).", "r²SCAN+rVV10 single point with band energies, 3 runs (22 atoms, 72 k-points, spin-polarised): from 29 s (bands at 10 k-points) to 60 s (bands at 27 k-points) on 16 vCPUs, summing to 2.4 min.", "Together these used 70 vCPU-minutes."]}}